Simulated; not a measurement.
{"formula": "Sr5Cd3", "space_group": "I4/mcm", "property": "a calculation that gave no result", "of": {"calculation": "the spins' linear response", "settings": {"transition": "Néel", "functional": "r2SCAN"}}, "method": {"name": "the spins' linear response, for the crystal as relaxed in r²SCAN", "program": "dft"}, "notes": ["The remaining notes are on the crystal's structure and ground state.", "r²SCAN can give a metal moments that are too large, or that the real one lacks, and can choose the wrong order."], "structure": {"cell": {"a": 8.737, "c": 16.533}, "sites": [["Sr", "4c", 0, 0, 0], ["Sr", "16l", 0.1699, 0.6699, 0.1472], ["Cd", "4a", 0, 0, 0.25], ["Cd", "8h", 0.3798, 0.8798, 0]], "relaxed_in": "r²SCAN", "starting_structure": "a measured one from the Crystallography Open Database"}, "ground_state": {"method": "r²SCAN", "program": "dft", "energy_above_hull_meV_per_atom": 3, "magnetic_order": "antiferromagnetic"}, "notes_on_the_results": {"notes": ["The calculation in r²SCAN gave no ordering temperature. The response couldn't be completed, as happens where a moment dies on the finer mesh or the state is unstable, so there are no values."]}, "run_times": {"this_calculation": ["r²SCAN single point (32 atoms, 16 k-points, spin-polarised, light settings): 25 s on 16 vCPUs (AMD EPYC).", "r²SCAN single point with exchange couplings, stopped by an error (32 atoms, 64 k-points, spin-polarised): 7.3 min on 32 vCPUs (AMD EPYC).", "Together these used 4.0 vCPU-hours."]}}